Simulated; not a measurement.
{"formula": "Li3GdAs2", "space_group": "P-3m1", "property": "orbital make-up of the electronic states", "method": {"name": "r²SCAN, with Löwdin's projections of the states", "program": "our DFT code", "known_error": "In our tests on 61 crystals, our DFT code and VASP agreed within 0.05 eV on a centre and 1 point on a share nine times in ten, but another choice of orbitals often changes a share by 10 to 60% of itself, and typically moves a centre by 0.1 eV, or by 0.3 for an early metal's d and 0.7 for a metal's p."}, "notes": ["Our DFT code projects the states on free atoms' orbitals, made orthogonal by Löwdin's method, and our own script averages over energy, so counts and shares are approximate.", "A shell's centre is the mean energy of the middle 80% of its filled states, over all its element's atoms, and its marks are the means around their 10% and 90% points. Its count includes its share of the bonds, so a formally empty shell has one too.", "r²SCAN puts Gd's filled 4f states about 3 eV too high, and its empty ones too low.", "Energies are from the valence-band top, and states are counted down to −12 eV, or −17 for Gd 5d, As 4s and As 4p. A shell may have gaps between its marks, so its centre is a mean and needn't be a level. Weight in a distant band can pull a mark far out, and the centre too.", "The shares of the highest filled and the lowest empty state are means over any states that are degenerate with them. Those within 0.3 eV can differ, since a flatter band nearby can outweigh that state.", "The rest of the states lies in shells that aren't named, such as most elements' outer s, or in no orbital, as between the atoms. Most metals' empty p shells aren't projected on, so their neighbours' counts and shares take in part of that weight.", "The d shell of Gd is wide enough to take in part of the neighbours' states, so its weight in the filled states can be too high.", "These states are calculated without spin–orbit coupling, which would split Gd 4f.", "The remaining notes are on the crystal's structure and ground state.", "r²SCAN can choose the wrong magnetic order, or give one to a crystal that really has none."], "caution": "The crystal's structure or ground state is in some doubt; see the notes after the results.", "structure": {"cell": {"a": 4.244, "c": 6.829}, "sites": [["Li", "1a", 0, 0, 0], ["Li", "2d", "1/3", "2/3", 0.1453], ["Gd", "1b", 0, 0, 0.5], ["As", "2d", "1/3", "2/3", 0.7528]], "relaxed_in": "r²SCAN", "starting_structure": "a calculated one, made by putting other elements into a structure from the Materials Project or the Crystallography Open Database and relaxing it with the learned potential PET-OMat"}, "values": {"filled_shells": {"Gd 5d": {"electrons_per_atom": 2.0, "centre_eV": null, "lower_mark_eV": null, "upper_mark_eV": -1.3}, "Gd 4f": {"electrons_per_atom": 7.1, "centre_eV": -5.39, "lower_mark_eV": -5.4, "upper_mark_eV": -5.3}, "As 4s": {"electrons_per_atom": 1.6, "centre_eV": -10.33, "lower_mark_eV": -10.7, "upper_mark_eV": -9.3}, "As 4p": {"electrons_per_atom": 4.4, "centre_eV": -2.26, "lower_mark_eV": -3.6, "upper_mark_eV": -1.0}}, "shares_within_0.3_eV_of_the_valence_band_top_percent": {"As 4p": 88, "Gd 4f": 5, "Gd 5d": 4, "the rest": 3}, "shares_within_0.3_eV_of_the_conduction_band_bottom_percent": {"Gd 5d": 75, "As 4p": 12, "As 4s": 1, "Gd 4f": 1, "the rest": 12}, "shares_of_the_highest_filled_state_percent": {"As 4p": 86, "Gd 4f": 10, "the rest": 3}, "shares_of_the_lowest_empty_state_percent": {"Gd 5d": 81, "As 4p": 7, "As 4s": 1, "the rest": 12}}, "ground_state": {"method": "r²SCAN", "program": "our DFT code", "energy_above_hull_meV_per_atom": 0, "magnetic_order": "antiferromagnetic", "kind_of_order_is_decided_in_this_method": false}, "notes_on_the_results": {"notes": ["Part of Gd 5d lies far down, among the s bands, which pull its lower mark down to −8.9 eV, and can pull its centre too, which comes out at −2.85 eV, so neither is given as a value.", "The remaining notes are on the crystal's structure and ground state.", "The magnetic order is undecided, since the lowest states are too close to rank with confidence.", "The gap depends on the order: in r²SCAN and on the same k-points, another state, with a net moment of 7.0 μB per formula unit, has a gap that is 0.32 eV narrower.", "In r²SCAN, a gap as narrow as this crystal's is often half the real one, or less."]}, "run_times": {"this_property": ["Our DFT code, r²SCAN single point with density of states (12 atoms, 192 k-points, 900-point k-mesh for the density of states, spin-polarised): 27 s on 16 vCPUs (Intel Xeon)."]}}